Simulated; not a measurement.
{"formula": "C9H8Br2O", "space_group": "P2_1/c", "property": "Bader charges", "method": {"name": "r²SCAN+rVV10, with Bader's analysis of the density", "program": "our DFT code", "known_error": "In our tests on over 100 crystals, our DFT code's and VASP's mean charges of an element differed by 0.01 e in the median, and by about 0.3 e at most, in perchlorates, where our DFT code's match a calculation with all the electrons."}, "notes": ["Sites are numbered by element in the order of the structure's list, and are given only where an element's atoms differ by 0.05 e or more.", "A Bader charge is not an oxidation state: in a salt it's usually smaller, and in an alloy it also counts how the atoms share the space.", "Our own script averages the atoms' charges, and gives any maximum of the density on a bond between two like atoms of a non-metal or metalloid to those atoms.", "The remaining notes are on the crystal's structure and ground state.", "In a crystal of molecules, the gap in r²SCAN+rVV10 was typically 35 to 45% narrower than by G₀W₀ in our tests."], "values": {"mean_charges_e": {"C": 0.04, "H": 0.14, "O": -1.22, "Br": -0.14}, "charges_of_unlike_sites_e": {"C1": -0.02, "C2": 0.58, "C3": 0.01, "C4": -0.04, "C5": -0.03, "C6": -0.02, "C7": 0.0, "C8": 0.0, "C9": -0.12, "H1": 0.08, "H2": 0.65, "H3": 0.05, "H4": 0.06, "H5": 0.05, "H6": 0.08, "H7": 0.07, "H8": 0.08, "Br1": -0.18, "Br2": -0.09}, "mean_basin_volumes_Å3": {"C": 9.6, "H": 5.7, "O": 15.4, "Br": 36.2}}, "structure": {"cell": {"a": 9.433, "b": 4.771, "c": 19.826, "beta": 95.39}, "sites": [["C", "4e", 0.0369, 0.0547, 0.4051], ["C", "4e", 0.105, 0.0084, 0.3383], ["C", "4e", 0.1572, 0.1704, 0.4542], ["C", "4e", 0.2214, 0.2254, 0.3419], ["C", "4e", 0.2526, 0.1847, 0.9085], ["C", "4e", 0.2943, 0.17, 0.79], ["C", "4e", 0.3598, 0.5099, 0.4249], ["C", "4e", 0.4018, 0.5261, 0.3054], ["C", "4e", 0.4336, 0.6099, 0.3723], ["H", "4e", -0.0154, 0.6307, 0.9225], ["H", "4e", -0.0039, 0.1657, 0.7425], ["H", "4e", 0.1217, 0.1941, 0.9935], ["H", "4e", 0.1533, 0.7017, 0.8422], ["H", "4e", 0.213, -0.0072, 0.48], ["H", "4e", 0.2677, 0.2361, 0.738], ["H", "4e", 0.3852, 0.5818, 0.4765], ["H", "4e", 0.46, 0.6125, 0.2656], ["O", "4e", 0.0114, 0.0213, 0.279], ["Br", "4e", 0.1198, 0.6671, 0.6092], ["Br", "4e", 0.4155, 0.1289, 0.6082]], "relaxed_in": "r²SCAN+rVV10", "starting_structure": "a measured one from the Crystallography Open Database"}, "ground_state": {"method": "r²SCAN+rVV10", "program": "our DFT code", "energy_above_hull_meV_per_atom": 174, "magnetic_order": "none"}, "notes_on_the_results": {"notes": ["The remaining notes are on the crystal's structure and ground state.", "Its volume ends 6% smaller than in the measured structure from which it began. The calculation leaves out thermal and zero-point expansion."]}, "run_times": {"this_property": ["Our DFT code, r²SCAN+rVV10 single point with Bader charges (80 atoms, 48 k-points): 47 s on 16 vCPUs (Intel Xeon)."]}}